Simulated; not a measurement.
{"formula": "InSiTe3", "space_group": "P-31m", "property": "relaxed structure and formation energy", "method": {"name": "r²SCAN+rVV10", "program": "dft", "known_error": "On layered crystals in our tests, it missed measured formation enthalpies by 0.08 eV per atom and volumes by 1.9% on average. Its competing phases and elements may have used one too. Put on one zero, their energies agreed within 0.13 meV per atom in nine of ten, but about one magnetic run in fifty ended in another state."}, "notes": ["A learned potential took the relaxation's first steps, and DFT finished it. No distortion of lower symmetry was looked for, except any that an order of spins or orbitals brings, so the crystal may be unstable against one.", "The values with spin–orbit coupling rest on a further run, with no atom moved. All the others leave it out.", "The hull is built from a list of measured and predicted phases of these elements, in the same method. Most of those were relaxed by a learned potential and then loosely by DFT, which in a few left the potential's cell as it was.", "The formation energy is relative to fcc In, diamond Si and trigonal Te.", "Our list of phases has no other structure of this formula, so none was compared.", "Without spin–orbit coupling, a narrow gap in r²SCAN+rVV10 of a compound of Sb, Te, Hg or Tl can be too wide as well as too narrow.", "With spin–orbit coupling a gap in r²SCAN+rVV10 is usually too narrow, so it needn't be nearer the real one than the gap without."], "caution": "Some of these results are doubtful; see the notes after them.", "values": {"formation_energy_eV_per_atom": -0.298, "energy_above_hull_meV_per_atom": 0, "cohesive_energy_eV_per_atom": 3.29, "band_gap_eV": 0.65, "gap_is_direct": false, "least_direct_gap_eV": 0.94, "density_g_per_cm3": 5.58, "volume_Å3_per_atom": 31.28, "magnetic_order": "none", "formation_energy_with_spin_orbit_eV_per_atom": -0.291, "band_gap_with_spin_orbit_eV": 0.55, "least_direct_gap_with_spin_orbit_eV": 0.89, "dimensions_of_bonding": 2, "is_polar": false, "nearest_neighbours_Å": {"Si–Si": 2.31, "Si–Te": 2.51, "In–Te": 3.01}, "neighbours": {"In": "6 Te at 3.01 Å [InTe₆ octahedron, angles 85 to 96°]", "Si": "1 Si at 2.31 Å and 3 Te at 2.51 Å [SiTe₃, with angles of 112°]", "Te": "1 Si at 2.51 Å and 2 In at 3.01 Å"}, "lowest_mixture_of_other_formulas": [{"formula": "In2Te3", "space_group": "Cc", "share_of_atoms": 0.5, "formation_energy_eV_per_atom": -0.42, "structure_is_from": "our own calculations"}, {"formula": "Si2Te3", "space_group": "P1", "share_of_atoms": 0.5, "formation_energy_eV_per_atom": -0.097, "structure_is_from": "our own calculations"}], "energy_above_that_mixture_meV_per_atom": -40}, "structure": {"cell": {"a": 7.076, "c": 7.212}, "sites": [["In", "2c", "1/3", "2/3", 0], ["Si", "2e", 0, 0, 0.1602], ["Te", "6k", 0.3389, 0, 0.2627]], "relaxed_in": "r²SCAN+rVV10", "before_relaxation": {"source": "a calculated one from the Materials Project", "space_group": "P-31m", "cell": {"a": 7.12, "c": 7.489}, "sites": [["In", "2c", "1/3", "2/3", 0], ["Si", "2e", 0, 0, 0.1544], ["Te", "6k", 0.3372, 0, 0.2531]]}}, "notes_on_the_results": {"notes": ["With a gap as narrow as this crystal's, r²SCAN+rVV10 can put the wrong valley lowest, as it does in Ge.", "Through its 6 Te, In shares edges with 3 In, and corners with 6 Si. Through its 3 Te, Si shares corners with 6 In.", "The strongest bonds, judged by their lengths, form layers, and the shortest contact between those is Te–Te at 4.11 Å.", "The relaxed crystal is itself among the listed phases, one from the Materials Project, and the Materials Project or the COD lists a sample in its space group.", "No moments survive from a start with parallel spins.", "The band gap is indirect, from a point near k = (0.33, 0.33, 0.03) to a point near k = (0.63, −0.25, 0.33). The least direct gap lies at a point near k = (0.64, −0.28, 0.27). Here k is in the reciprocal axes of the conventional cell."]}, "run_times": {"relaxation_and_ground_state": ["r²SCAN+rVV10 single point, 2 runs (10 atoms, 4×4×4 k-mesh): 7 s and 12 s (spin-polarised) on 4 vCPUs (AMD EPYC).", "r²SCAN+rVV10 relaxation, 2 runs (10 atoms): 7 s (150 k-points, 2 steps) and 13 s (4×4×4 k-mesh, 8 steps) on 16 vCPUs (AMD EPYC).", "r²SCAN+rVV10 single point with band energies (10 atoms, 81 k-points, bands at 65 k-points): 5 s on 16 vCPUs (AMD EPYC).", "r²SCAN+rVV10 single point with band energies, 3 runs (10 atoms, 81 k-points): from 11 s (bands at 21 k-points) to 16 s (bands at 33 k-points) on 4 vCPUs (AMD EPYC), summing to 42 s.", "r²SCAN+rVV10+SOC single point with band energies, 2 runs (10 atoms, 4×4×4 k-mesh): 10 s (with a search for the band edges over many further k-points) and 12 s (bands at 11 k-points) on 16 vCPUs (AMD EPYC).", "Together these used 17 vCPU-minutes."]}}